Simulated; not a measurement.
{"formula": "Al2Si4O11", "space_group": "P-1", "property": "effective masses", "method": {"name": "r²SCAN+rVV10 without spin–orbit coupling or phonons, as the bare bands' conductivity masses, averaged over each edge's carriers at 300 K", "program": "The DFT code and BoltzTraP2 26.3.1"}, "notes": ["A carrier's mass is the harmonic mean over directions.", "The distance to the next band is the least at one k-point, among the states within 0.1 eV of the edge.", "Values are capped at 50 mₑ. A heavier mass is only rough, and the interpolation's noise can make it far too light.", "The remaining notes are on the crystal's structure and ground state.", "The gap in r²SCAN+rVV10 is typically 20 to 30% too narrow, by our tests."], "caution": "Some of these results are doubtful; see the notes after them.", "structure": {"cell": {"a": 5.181, "b": 5.188, "c": 9.363, "alpha": 85.86, "beta": 79.26, "gamma": 61.36}, "sites": [["Al", "2i", 0.1879, 0.1873, -0.0002], ["Si", "2i", 0.2325, 0.5103, 0.7021], ["Si", "2i", 0.4128, 0.137, 0.2993], ["O", "1a", 0, 0, 0], ["O", "2i", 0.0612, 0.2811, 0.3687], ["O", "2i", 0.1163, 0.4895, 0.8749], ["O", "2i", 0.3998, 0.1813, 0.6319], ["O", "2i", 0.4612, 0.6431, 0.6755], ["O", "2i", 0.449, 0.0757, 0.1259]], "relaxed_in": "r²SCAN+rVV10", "starting_structure": "a measured one from the Crystallography Open Database"}, "values": {"electron_mass_mₑ": 0.51, "electron_masses_by_direction_mₑ": {"at 31° from the normal to the ac plane": 0.49, "at 29° from a": 0.5, "at 10° from the normal to the ab plane": 0.55}, "electron_mass_within_layers_mₑ": 0.5, "electron_density_of_states_mass_mₑ": 0.51, "effective_density_of_conduction_states_at_300_K_per_cm3": 9.1e+18, "conduction_bottom_at": "Γ", "distance_to_the_next_conduction_band_eV": 1.57, "hole_mass_mₑ": 6.7, "hole_masses_by_direction_mₑ": {"at 30° from a": 3.1, "at 30° from the normal to the ac plane": 8.2, "normal to the ab plane": "over 50"}, "hole_mass_within_layers_mₑ": 4.5, "hole_density_of_states_mass_mₑ": 6.7, "effective_density_of_valence_states_at_300_K_per_cm3": 4.4e+20, "valence_top_at": "Γ", "distance_to_the_next_valence_band_eV": 0.61}, "ground_state": {"method": "r²SCAN+rVV10", "program": "dft", "energy_above_hull_meV_per_atom": 55, "magnetic_order": "none"}, "notes_on_the_results": {"notes": ["Holes, whose edge lies at Γ: 3.11 mₑ at 30° from a, 8.25 at 30° from the normal to the ac plane and 350 normal to the ab plane, with a harmonic mean of 6.73. Within the layers the mass runs from 3.11 mₑ at 30° from a to 8.26 at 30° from the normal to the ac plane, with a harmonic mean of 4.52. Their density-of-states mass, with all bands and valleys, is 6.73 mₑ. At the edge's own wavevector, the next band lies 0.82 eV lower. Among the states within 0.1 eV of the edge, that vertical distance falls to about 0.61 eV."], "on_the_method": {"known_error": "We have no test on bands as narrow as its holes', whose masses depend strongly on the functional, and whose real carriers often hop as small polarons, while in our tests the electrons' masses of 12 semiconductors were 8% off HSE06's."}}, "run_times": {"this_property": ["r²SCAN+rVV10 single point with band energies, 5 runs (17 atoms, 60 k-points): from 11 s (bands at 246 k-points) to 21 s (bands at 299 k-points) on 16 vCPUs, summing to 76 s.", "BoltzTraP2, band interpolation and Boltzmann transport (17 atoms, 2 bands, 645 irreducible k-points): 10 s on 4 vCPUs (AMD EPYC).", "Together these used 21 vCPU-minutes."]}}